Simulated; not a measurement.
{"formula": "CuUO4", "space_group": "P2_1/c", "property": "dielectric response", "method": {"name": "r²SCAN finite displacements for the vibrations and the Born charges, by forces and Berry phases, and HSE06 perturbation theory for the electronic permittivity, at 0 K, in its magnetic order and averaged over that order's domains", "program": "dft", "known_error": "In our tests of this method on magnetic insulators in which HSE06 gave a value, most of them with a U, the electronic permittivity was typically 5% from the measured one (12 crystals, whose mean errors reached 10%), and the static one typically 7% (15, many measured at room temperature, whose mean errors reached 21%)."}, "notes": ["Perturbation theory here doesn't take r²SCAN with spin, so the electronic permittivity is HSE06's, on the same structure.", "The indices and the reflectance, at normal incidence, hold well below the gap and above the vibrations, and the polarisability is by Clausius and Mossotti's relation. A single permittivity is a mean over directions, and the single index and the reflectance follow from the mean electronic permittivity. The principal indices are listed lowest first, and the birefringence is their spread.", "Tensors have x along a and y in the plane of a and b, and a Born tensor is that of the atom at its site's listed position, with a row for each direction of the field. An element's sites are numbered in the structure's order.", "The listed frequencies are harmonic, at Γ and transverse, with each degenerate set given once. Stability away from Γ wasn't calculated.", "The values leave out spin–orbit coupling.", "The remaining notes are on the crystal's structure and ground state.", "r²SCAN can choose the wrong magnetic order, or give one to a crystal that really has none."], "caution": "Some of these results are doubtful; see the notes after them.", "structure": {"cell": {"a": 5.454, "b": 4.976, "c": 6.232, "beta": 111.58}, "sites": [["Cu", "2a", 0, 0, 0], ["U", "2d", 0.5, 0, 0.5], ["O", "4e", 0.1871, 0.2067, 0.4242], ["O", "4e", 0.3302, 0.6813, 0.6603]], "relaxed_in": "r²SCAN", "starting_structure": "a calculated one from the Materials Project"}, "values": {"static_permittivity": 12.7, "electronic_permittivity": 4.66, "ionic_permittivity": 8.03, "refractive_index": 2.16, "principal_refractive_indices": [2.117, 2.166, 2.194], "birefringence": 0.077, "reflectance_below_the_gap": 0.135, "electronic_polarisability_Å3_per_formula_unit": 10.3, "static_permittivity_tensor": [[9.64, 0, -1.78], [0, 13.0, 0], [-1.78, 0, 15.4]], "electronic_permittivity_tensor": [[4.71, 0, 0.15], [0, 4.69, 0], [0.15, 0, 4.58]], "born_charges_e": [{"site": "Cu", "mean": 2.14, "tensor": [[2.61, 0.61, 0.38], [0.33, 2.13, -0.59], [0.58, -0.32, 1.66]]}, {"site": "U", "mean": 6.63, "tensor": [[6.22, -0.31, -0.1], [-0.32, 6.71, -0.23], [-0.34, -0.45, 6.95]]}, {"site": "O1", "mean": -1.95, "tensor": [[-2.68, 1.5, -0.34], [1.52, -2.01, 0.11], [-0.34, 0.16, -1.15]]}, {"site": "O2", "mean": -2.43, "tensor": [[-1.74, -0.89, 0.2], [-0.95, -2.41, 1.3], [0.21, 1.32, -3.15]]}], "infrared_active_frequencies_cm-1": [80, 98, 122, 130, 134, 178, 180, 224, 251, 263, 268, 275, 280, 343, 359, 419, 420, 490, 493, 716, 720], "permittivity_that_each_adds": [0.08, 0.13, 0.01, 0.03, 0.17, 1.09, 0.54, 0.21, 0.02, 0.23, 0.09, 0.18, 0.77, 0.22, 0.58, 0.58, 1.67, 0.16, 0.37, 0.34, 0.53], "other_optical_frequencies_cm-1": [102, 180, 185, 247, 296, 327, 336, 435, 439, 535, 722, 744], "highest_polar_longitudinal_frequency_cm-1": 852}, "ground_state": {"method": "r²SCAN", "program": "dft", "energy_above_hull_meV_per_atom": 9, "magnetic_order": "antiferromagnetic"}, "notes_on_the_results": {"notes": ["Of the 8.03 that the ions add to the mean permittivity, 1.67 comes from the vibration at 420 cm⁻¹ (kinetic energy 93% O), 1.09 from that at 178 cm⁻¹ (64% O, 19% Cu and 18% U) and 0.77 from that at 280 cm⁻¹ (79% O and 17% Cu). The lowest vibration that adds 0.1 or more is at 98 cm⁻¹ (44% Cu, 42% U and 14% O), and adds 0.13. The polar vibrations' mean frequency, weighted by what each adds and taken over inverse squares, is 257 cm⁻¹. That leaves out those under 98 cm⁻¹, which together add only 0.08.", "The lowest optical vibration's kinetic energy is 57% U, 33% Cu and 10% O, and the highest one's 100% O.", "Where the gap without exact exchange is narrow or closed, as it is here, HSE06's electronic permittivity can be far off.", "The structure's symmetry forbids piezoelectricity.", "For comparison, the crystal was relaxed again and calculated wholly in PBEsol, with a U of 7 eV on Cu. Its volume there is 0.8% smaller. Its gap on the k-mesh is then 1.45 eV. That gives a mean electronic permittivity of 6.22 and a static one of 14.6, with the lowest vibration at 78 cm⁻¹. That relaxation, and any run in PBEsol with phonons or Berry phases, count in this record's times, but not in its values.", "The remaining notes are on the crystal's structure and ground state.", "Without a U, the gap in r²SCAN of a compound with moments on an open d shell can be several times too narrow."]}, "run_times": {"this_property": ["r²SCAN finite-difference Γ-point phonons with their ground state (24 atoms, 75 k-points, spin-polarised): 77 min on 16 vCPUs (AMD EPYC).", "r²SCAN single point with Berry-phase polarisation, 37 runs (24 atoms, 150 k-points, spin-polarised): 3.7 to 5.9 min each on 16 vCPUs (AMD EPYC), summing to 3.0 h.", "HSE06 single point (24 atoms, 32 k-points, spin-polarised): 9.6 min on 16 vCPUs (AMD EPYC).", "HSE06 DFPT permittivity and Born charges with their ground state (24 atoms, 32 k-points, spin-polarised): 32 min on 32 vCPUs (AMD EPYC).", "PBEsol+U single point, 3 runs (24 atoms, spin-polarised): from 18 s (36 k-points) to 93 s (150 k-points) on 16 vCPUs (AMD EPYC), summing to 2.4 min.", "PBEsol+U single point, 2 runs (24 atoms, 3×3×3 k-mesh, spin-polarised, light settings): 21 to 32 s each on 4 vCPUs (AMD EPYC).", "PBEsol+U search for the lowest filling of the orbitals, 2 runs (24 atoms, 12 k-points, spin-polarised, light settings): 22 to 26 s each on 4 vCPUs (AMD EPYC).", "PBEsol+U relaxation (24 atoms, 36 k-points, spin-polarised, 10 steps): 1.8 min on 16 vCPUs (AMD EPYC).", "PBEsol+U single point with band energies, 2 runs (24 atoms, 150 k-points, spin-polarised): 95 s (bands at 75 k-points) and 2.4 min (bands at 156 k-points) on 16 vCPUs (AMD EPYC).", "PBEsol+U DFPT Γ-point phonons, permittivity and Born charges with their ground state (24 atoms, 80 k-points, 96-point k-mesh for the field's response in a reduced basis, spin-polarised): 2.8 h on 16 vCPUs (AMD EPYC).", "Together these used 134 vCPU-hours."]}}